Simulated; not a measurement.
{"formula": "CrRh6Ir", "space_group": "P4/mmm", "property": "electric field gradients and quadrupole couplings", "method": {"name": "r²SCAN", "program": "dft", "known_error": "These runs use the DFT code's usual PAW data, as the ground state did."}, "notes": ["The gradients are for atoms at rest. Vzz is the tensor's principal value of largest size. A coupling is the size of eQVzz/h, for the isotope's tabulated quadrupole moment Q (Stone, IAEA, INDC(NDS)-0833, 2021). A site's number counts its element's sites in the structure's order.", "Spin–orbit coupling is left out, which can move the gradients at and beside Ir. In our tests it moved some heavy elements' by next to nothing, and Bi's in Bi₂Se₃ by over half.", "The remaining notes are on the crystal's structure and ground state.", "r²SCAN puts the magnetic metals Cr, Fe and Co too low in energy beside many of their compounds, so one that has been made can seem unstable, most of all where that element is among its competing phases.", "r²SCAN can give a metal moments that are too large, or that the real one lacks, and can choose the wrong order."], "caution": "Some of these results are doubtful; see the notes after them.", "values": {"sites": {"Cr": {"Vzz_1e21_V_per_m2": -1.57, "asymmetry": 0.07, "isotope": "53Cr", "quadrupole_coupling_size_MHz": 5.68, "highest_NQR_line_MHz": 2.84}, "Rh1": {"Vzz_1e21_V_per_m2": 1.0, "asymmetry": 0.02}, "Rh2": {"Vzz_1e21_V_per_m2": 0.34, "asymmetry": 0.99}, "Ir": {"Vzz_1e21_V_per_m2": 4.33, "asymmetry": 0.1, "Vzz_axis": "along c", "isotope": "191Ir", "quadrupole_coupling_size_MHz": 85.4, "highest_NQR_line_MHz": 42.8}}}, "structure": {"cell": {"a": 5.369, "c": 3.808}, "sites": [["Cr", "1a", 0, 0, 0], ["Rh", "2f", 0, 0.5, 0], ["Rh", "4k", 0.2501, 0.2501, 0.5], ["Ir", "1c", 0.5, 0.5, 0]], "relaxed_in": "r²SCAN", "starting_structure": "a calculated one from the Alexandria database"}, "ground_state": {"method": "r²SCAN", "program": "dft", "energy_above_hull_meV_per_atom": 24, "magnetic_order": "antiferromagnetic"}, "notes_on_the_results": {"notes": ["By Löwdin's projections in the DFT code, Ir's d orbitals hold 7.82 electrons, and dxy + dx²−y² − (dxz + dyz)/2 − dz² is +0.02, with z along the axis of Vzz. These counts move charge from anions to cations, so they compare only between sites with like neighbours, and to about 0.03 electron. A positive imbalance makes Vzz more positive, but uneven p orbitals, which aren't counted, often outweigh it.", "The gradient at Ir is less sure than the known error says.", "At Cr, Rh1 and Rh2, a coarser mesh of k-points may change the gradient by up to a quarter, or by 0.04 × 10²¹ V/m² where it is small.", "The gradients are those of the magnetic state, whose order, uneven filling of the orbitals or slight distortion can give a site a gradient or an asymmetry that the structure's symmetry forbids. Where it makes a site's atoms differ, the largest is given. Vzz runs from +0.78 to +1.00 at Rh1. An NQR line leaves out the hyperfine field of that order, which would split it.", "Where the asymmetry is near 1, Vzz's sign and axis say little."]}, "run_times": {"this_property": ["r²SCAN single point with electric field gradients (16 atoms, 840 k-points, spin-polarised): 2.3 min on 16 vCPUs (Intel Xeon).", "r²SCAN single point with electric field gradients on a coarser k-mesh as a check (16 atoms, 420 k-points, spin-polarised): 60 s on 16 vCPUs (Intel Xeon).", "r²SCAN single point (16 atoms, 420 k-points, spin-polarised): 43 s on 16 vCPUs (AMD EPYC).", "Together these used 65 vCPU-minutes."]}}